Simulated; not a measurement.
{"formula": "Cs4KLiGa2F12", "space_group": "R-3m", "property": "Bader charges", "method": {"name": "r²SCAN, with Bader's analysis of the density", "program": "our DFT code", "known_error": "In our tests on over 100 crystals, our DFT code's and VASP's mean charges of an element differed by 0.01 e in the median, and by about 0.3 e at most, in perchlorates, where our DFT code's match a calculation with all the electrons."}, "notes": ["A Bader charge is not an oxidation state: in a salt it's usually smaller, and in an alloy it also counts how the atoms share the space.", "Our own script averages the atoms' charges, and gives any maximum of the density on a bond between two like atoms of a non-metal or metalloid to those atoms.", "The remaining notes are on the crystal's structure and ground state.", "The gap of a halide in r²SCAN is typically 25 to 35% too narrow, by our tests."], "structure": {"cell": {"a": 6.311, "c": 30.552}, "sites": [["Cs", "6c", 0, 0, 0.1331], ["Cs", "6c", 0, 0, 0.2862], ["K", "3a", 0, 0, 0], ["Li", "3b", 0, 0, 0.5], ["Ga", "6c", 0, 0, 0.416], ["F", "18h", 0.1369, 0.8631, 0.4556], ["F", "18h", 0.143, 0.857, 0.6181]], "relaxed_in": "r²SCAN", "starting_structure": "a calculated one from the Materials Project"}, "values": {"mean_charges_e": {"Cs": 0.93, "K": 0.89, "Li": 0.91, "Ga": 2.17, "F": -0.82}, "mean_basin_volumes_Å3": {"Cs": 33.9, "K": 17.9, "Li": 2.9, "Ga": 6.5, "F": 15.2}}, "ground_state": {"method": "r²SCAN", "program": "our DFT code", "energy_above_hull_meV_per_atom": 0, "magnetic_order": "none"}, "run_times": {"this_property": ["Our DFT code, r²SCAN single point with Bader charges (20 atoms, 108 k-points): 20 s on 4 vCPUs (AMD EPYC)."]}}